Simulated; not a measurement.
{"formula": "Ba4TeI4", "space_group": "C2/m", "property": "Bader charges", "method": {"name": "r²SCAN+rVV10, with Bader's analysis of the density", "program": "our DFT code", "known_error": "In our tests on over 100 crystals, our DFT code's and VASP's mean charges of an element differed by 0.01 e in the median, and by about 0.3 e at most, in perchlorates, where our DFT code's match a calculation with all the electrons."}, "notes": ["Sites are numbered by element in the order of the structure's list, and are given only where an element's atoms differ by 0.05 e or more.", "A Bader charge is not an oxidation state: in a salt it's usually smaller, and in an alloy it also counts how the atoms share the space.", "Our own script averages the atoms' charges, and gives any maximum of the density on a bond between two like atoms of a non-metal or metalloid to those atoms.", "Electrons between the atoms, as in an electride, count as an atom's unless the density has a maximum there.", "The values leave out spin–orbit coupling."], "structure": {"cell": {"a": 15.844, "b": 4.917, "c": 11.94, "beta": 119.48}, "sites": [["Ba", "4i", 0.1936, 0, 0.2968], ["Ba", "4i", 0.3974, 0, 0.0894], ["Te", "2a", 0, 0, 0], ["I", "4i", 0.1884, 0, 0.7803], ["I", "4i", 0.4056, 0, 0.5952]], "relaxed_in": "r²SCAN+rVV10", "starting_structure": "a calculated one from the Alexandria database"}, "values": {"mean_charges_e": {"Ba": 1.28, "Te": -1.63, "I": -0.87}, "charges_of_unlike_sites_e": {"Ba1": 1.32, "Ba2": 1.24, "I1": -0.91, "I2": -0.83}, "mean_basin_volumes_Å3": {"Ba": 31.0, "Te": 54.4, "I": 55.5}}, "ground_state": {"method": "r²SCAN+rVV10", "program": "our DFT code", "energy_above_hull_meV_per_atom": 29, "magnetic_order": "none"}, "run_times": {"this_property": ["Our DFT code, r²SCAN+rVV10 single point with Bader charges (9 atoms, 240 k-points): 18 s on 16 vCPUs (AMD EPYC)."]}}